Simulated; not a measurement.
{"formula": "ZrTaSe4", "space_group": "P2/m", "property": "one free layer's structure and bands, and the energy to peel it off the crystal", "method": {"name": "r²SCAN+rVV10", "program": "dft", "known_error": "In our tests its exfoliation energies lay within the wide scatter of measurements for three crystals and 35% under the one measurement for a fourth, and of gapless layers only graphene has been compared, whose work function it put 0.3 eV too low."}, "notes": ["The layer's values leave out spin–orbit coupling.", "The shortest contact between the crystal's layers is Se–Se.", "The layer was relaxed with about 14 Å of vacuum between its images, keeping its symmetry, and wasn't tested for distortions or unstable vibrations. Its cell is converged to about 0.3% by its stress, with any steps made between relaxations in fixed cells.", "The space group and the ground state are the bulk crystal's, as are the sizes of the errors in the later notes, though their warnings about the method hold for the layer too."], "structure": {"free_layer": {"layer_group_in_its_standard_setting": "p2/m11", "cell": {"a": 3.617, "b": 6.3, "gamma": 90.0}, "columns": ["element", "x", "y", "height_Å"], "atoms": [["Zr", 0.0, 0.0, 0.0], ["Ta", 0.5, 0.5, 0.0], ["Se", 0.5, 0.1778, -1.621], ["Se", 0.0, 0.6584, -1.596], ["Se", 0.0, 0.3416, 1.596], ["Se", 0.5, 0.8222, 1.621]], "relaxed_in": "r²SCAN+rVV10"}, "bulk_crystal": {"cell": {"a": 6.3, "b": 3.617, "c": 6.228, "beta": 90.15}, "sites": [["Zr", "1a", 0, 0, 0], ["Ta", "1e", 0.5, 0.5, 0], ["Se", "2m", 0.3425, 0, 0.2562], ["Se", "2n", 0.1768, 0.5, 0.7394]], "relaxed_in": "r²SCAN+rVV10", "starting_structure": "a calculated one, made by putting other elements into a structure from the Materials Project or the Crystallography Open Database and relaxing it with the learned potential PET-OMat"}}, "values": {"exfoliation_energy_meV_per_Å2": 21.9, "exfoliation_energy_meV_per_atom": 83, "layer_band_gap_eV": 0.0, "layer_states_at_fermi_level_per_eV_per_atom": 0.35, "layer_work_function_eV": 5.01, "layer_magnetic_order": "none", "layer_thickness_between_outermost_nuclei_Å": 3.24, "layer_strain_when_freed_percent": 0.0, "layer_spacing_in_the_crystal_Å": 6.23, "shortest_contact_between_layers_Å": 3.62}, "ground_state": {"method": "r²SCAN+rVV10", "program": "dft", "energy_above_hull_meV_per_atom": 38, "magnetic_order": "none"}, "run_times": {"this_property": ["r²SCAN+rVV10 single point, 11 runs (6 atoms): from 11 s to 34 s (both of those: 1,485 k-points) on 16 vCPUs, summing to 3.3 min.", "r²SCAN+rVV10 single point, 2 runs (6 atoms, 135 k-points, cell with vacuum): 16 to 18 s each on 4 vCPUs (AMD EPYC).", "r²SCAN+rVV10 relaxation in a fixed cell, 3 runs (6 atoms, 135 k-points, cell with vacuum, 4 steps): 9 to 11 s each on 16 vCPUs (AMD EPYC), summing to 30 s.", "r²SCAN+rVV10 single point with band energies (6 atoms, 135 k-points, bands at 168 k-points, cell with vacuum): 15 s on 16 vCPUs (AMD EPYC).", "Together these used 67 vCPU-minutes."]}}